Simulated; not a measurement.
{"formula": "GeO2", "space_group": "I-42d", "property": "elastic stiffness", "method": {"name": "r²SCAN, from the stresses under strains of about 1% with the atoms relaxed, at 0 K", "program": "dft", "known_error": "In our tests of r²SCAN on semiconductors and insulators without moments, the bulk modulus was typically 6% from the measured one (167 crystals), and the shear modulus 4%, mostly too high (57)."}, "notes": ["The constants are the independent ones, in Voigt's notation, with x along a and y in the plane of a and b.", "The first three moduli are a polycrystal's, as Hill's means of Reuss's and Voigt's bounds, and they give the sound speeds and the Debye temperature. The hydrostatic bulk modulus is a single crystal's, in the limit of zero pressure. The minimum conductivity is Cahill's estimate of what vibrations alone would carry in the same solid fully disordered, at high temperature, and isn't the crystal's.", "An elastically stable crystal can still have unstable vibrations.", "The remaining notes are on the crystal's structure and ground state.", "The gap in r²SCAN is typically 20 to 30% too narrow, by our tests."], "values": {"bulk_modulus_GPa": 28.3, "shear_modulus_GPa": 19.1, "young_modulus_GPa": 46.8, "poisson_ratio": 0.22, "elastically_stable": true, "elastic_constants_GPa": {"C11": 63.1, "C12": -7.1, "C13": 24.1, "C33": 53.1, "C44": 19.5, "C66": 17.9}, "density_g_per_cm3": 3.62, "hydrostatic_bulk_modulus_GPa": 27.5, "bulk_modulus_bounds_GPa": [27.5, 29.1], "shear_modulus_bounds_GPa": [17.6, 20.6], "universal_anisotropy_index": 0.9, "bulk_over_shear_modulus": 1.48, "young_moduli_along_x_y_z_GPa": [45.9, 45.9, 32.4], "linear_compressibilities_along_x_y_z_per_TPa": [16.0, 16.0, 4.3], "longitudinal_sound_speed_km_per_s": 3.85, "transverse_sound_speed_km_per_s": 2.3, "mean_sound_speed_km_per_s": 2.54, "debye_temperature_K": 300, "minimum_lattice_thermal_conductivity_W_per_m_K": 0.74}, "measured": ["Measured on GeO2 (tetragonal, P42/mnm): Debye temperature 870 K.", "Measured on GeO2 (amorphous): Debye temperature 309 K (low-temperature limit).", "Measured on GeO2 (amorphous): Poisson's ratio 0.21.", "Measured on GeO2 (amorphous): Poisson's ratio 0.192.", "Measured on GeO2 (amorphous): Poisson's ratio 0.214 (glass).", "Measured on GeO2 (amorphous, vitreous): Young's modulus 43.3 GPa (298 K).", "Measured on GeO2 (amorphous, vitreous): Young's modulus 45 GPa (77 K).", "Measured on GeO2 (amorphous): bulk modulus 23 GPa.", "Measured on GeO2 (rutile, P42/mnm): bulk modulus 258.85 GPa (293 K, adiabatic, Hill average of single-crystal constants, ultrasonic pulse).", "Measured on GeO2 (amorphous): density 3600 kg/m³.", "Measured on GeO2 (α): density 6.239 g/cm³.", "Measured on GeO2 (tetragonal, P42/mnm): density 6.24 g/cm³.", "Measured on GeO2 (rutile, P42/mnm): longitudinal speed of sound 8.56 km/s (293 K, Hill average of single-crystal elastic constants, ultrasonic pulse).", "Measured on GeO2 (amorphous): longitudinal speed of sound 3.61 km/s (290 K).", "Measured on GeO2 (rutile, P42/mnm): longitudinal speed of sound 8.56 km/s (298 K).", "Measured on GeO2 (rutile structure, P42/mnm): shear modulus 150.8 GPa (298 K, isotropic average).", "Measured on GeO2 (amorphous, vitreous): shear modulus 18.1 GPa (298 K).", "Measured on GeO2 (rutile, P42/mnm): transverse speed of sound 4.902 km/s (293 K, Hill average of single-crystal elastic constants, ultrasonic pulse).", "Measured on GeO2 (rutile, P42/mnm): transverse speed of sound 4.9 km/s (298 K)."], "structure": {"cell": {"a": 5.053, "c": 7.52}, "sites": [["Ge", "4a", 0, 0, 0], ["O", "8d", 0.1487, 0.25, 0.125]], "relaxed_in": "r²SCAN", "starting_structure": "a calculated one from the Open Quantum Materials Database"}, "ground_state": {"method": "r²SCAN", "program": "dft", "energy_above_hull_meV_per_atom": 73, "magnetic_order": "none"}, "notes_on_the_results": {"notes": ["The remaining notes are on the crystal's structure and ground state.", "The crystal lies 73 meV per atom above another structure of this formula, one from the Materials Project in space group P4_2/mnm."]}, "run_times": {"this_property": ["r²SCAN relaxation in a fixed cell for the elastic constants, 5 runs (6 atoms, 200 k-points): from 8 s (1 step) to 21 s (5 steps) on 4 vCPUs (AMD EPYC), summing to 80 s."]}}